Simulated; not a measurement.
{"formula": "Nb2AlC", "space_group": "P6_3/mmc", "property": "the elastic constants, and the bulk, shear and Young's moduli", "method": {"name": "small strains, starting from the crystal as relaxed in vdW-DF2", "program": "VASP 6.6.1", "run_in": "vdW-DF2", "as_run": ["VASP strained the relaxed crystal, in vdW-DF2."], "in_general": "The cell is strained slightly along each independent direction, its atoms are relaxed, and the elastic constants are read from the stresses, in the ground state's own method and magnetic order. The moduli are Hill's means for a dense polycrystal at 0 K. They say how a perfect crystal gives at first, and nothing of when it yields or breaks. Our DFT code, VASP or ABINIT gives the forces and stresses, and our own scripts fit the constants to them. Outside our DFT code they also relax the atoms, and they correct VASP's stress for its cutoff."}, "notes": ["VASP strained the relaxed crystal, in vdW-DF2."], "values": {"bulk_modulus_in_GPa": 155, "shear_modulus_in_GPa": 100, "Young's_modulus_in_GPa": 246}, "structure": {"cell": {"a": 3.176, "c": 14.069}, "sites": [["Nb", "4f", "1/3", "2/3", 0.5903], ["Al", "2c", "1/3", "2/3", 0.25], ["C", "2a", 0, 0, 0]], "relaxed_in": "vdW-DF2", "starting_structure": "a calculated one from the Materials Project"}, "notes_on_the_results": {"notes": ["Elastic constants in GPa (atoms relaxed under strains of about 2%, x along a and y in the plane of a and b): C₁₁ = 270, C₁₂ = 81.8, C₁₃ = 109, C₃₃ = 261, C₄₄ = 123.", "A polycrystal, by Hill's mean: bulk modulus 155 GPa, shear modulus 99.5 GPa, Young's modulus 246 GPa, Poisson's ratio 0.24."]}, "run_times": {"this_calculation": ["The learned potential PET-OMat, finite-difference Hessian to precondition DFT's relaxation, 4 runs (8 atoms): 9 s each on 4 vCPUs (AMD EPYC), summing to 36 s.", "VASP, vdW-DF2 relaxation in a fixed cell for the elastic constants, 4 runs (8 atoms, 2,205 k-points, 3 steps): 4.6 to 21 min each on 16 vCPUs, summing to 49 min.", "Together these used 13 vCPU-hours."]}}